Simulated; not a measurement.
{"formula": "HfFe2", "space_group": "Fd-3m", "property": "electric field gradients and quadrupole couplings", "method": {"name": "r²SCAN", "program": "dft", "known_error": "In our tests on 74 crystals, none a known magnet or with a U, 83 quadrupole couplings lay typically 10% from the measured ones, but small ones can be far off, and in four salts with nearly degenerate d orbitals Fe's Mössbauer splittings were mostly 1.6 to 3 times too large."}, "notes": ["The gradients are for atoms at rest. Vzz is the tensor's principal value of largest size.", "Spin–orbit coupling is left out, which can move the gradients at and beside Hf. In our tests it moved some heavy elements' by next to nothing, and Bi's in Bi₂Se₃ by over half.", "The gradients are those of the magnetic state, whose order, uneven filling of the orbitals or slight distortion can give a site a gradient or an asymmetry that the structure's symmetry forbids. Where it makes a site's atoms differ, the largest is given.", "The remaining notes are on the crystal's structure and ground state.", "r²SCAN can give a metal moments that are too large, or that the real one lacks, and can choose the wrong order."], "values": {"sites": {"Hf": {"Vzz_1e21_V_per_m2": 0.0}, "Fe": {"Vzz_1e21_V_per_m2": -5.21, "asymmetry": 0.0, "Vzz_axis": "along ⟨111⟩"}}}, "structure": {"origin_choice": 2, "cell": {"a": 7.031}, "sites": [["Hf", "8a", 0.125, 0.125, 0.125], ["Fe", "16d", 0.5, 0.5, 0.5]], "relaxed_in": "r²SCAN", "starting_structure": "a calculated one from the Materials Project"}, "ground_state": {"method": "r²SCAN", "program": "dft", "energy_above_hull_meV_per_atom": 0, "magnetic_order": "ferrimagnetic"}, "notes_on_the_results": {"notes": ["By Löwdin's projections, Fe's d orbitals hold 6.75 electrons, and dxy + dx²−y² − (dxz + dyz)/2 − dz² is −0.07, with z along the axis of Vzz. These counts move charge from anions to cations, so they compare only between sites with like neighbours, and to about 0.03 electron. A positive imbalance makes Vzz more positive, but uneven p orbitals, which aren't counted, often outweigh it."]}, "run_times": {"this_property": ["r²SCAN single point with electric field gradients (6 atoms, 17×17×17 k-mesh, spin-polarised): 23 s on 16 vCPUs (Intel Xeon).", "r²SCAN single point with electric field gradients (6 atoms, 13×13×13 k-mesh, spin-polarised): 19 s on 4 vCPUs (AMD EPYC).", "r²SCAN single point (6 atoms, 1,024 k-points, spin-polarised): 13 s on 4 vCPUs (AMD EPYC).", "Together these used 8.3 vCPU-minutes."]}}